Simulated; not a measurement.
{"formula": "Mn3SnN", "space_group": "Pm-3m", "property": "surface energy and work function", "of": {"face": "(1 0 0)", "terminations": ["MnSn, with Mn2N at 2.04 Å beneath it as cut", "Mn2N, with MnSn at 2.04 Å beneath it as cut"]}, "method": {"name": "r²SCAN on a slab", "program": "dft", "known_error": "In our r²SCAN tests on four faces of Fe and Ni, work functions were 0.25 to 1.0 eV too low, and Fe's mean surface energy matched measurement; other magnets' are untested."}, "notes": ["The slab was started in the crystal's magnetic order, and no other was tried at the face.", "The surface stress is rough: in our test on one face of a metal, it went from 0.8 to 1.9 N/m with the mesh and the thickness.", "The moments are sizes, for each element's outermost atoms, however deep those lie. Each is within a sphere whose radius is about 0.4 of its atom's shortest bond, so a change in that bond at the face changes the value by that alone.", "The cut breaks 24.0 Mn–Mn (2.85 to 2.93 Å), 24.0 Mn–Sn (2.85 to 2.93 Å) and 6.0 Mn–N (2.04 Å) bonds per nm², for the two new faces together.", "The slab's two sides differ, so its energy and stress are their means, and any pair of numbers is in the order of the terminations.", "The slab is bare and stoichiometric. A learned potential (PET-OMat) chose its cut and starting positions, from which r²SCAN relaxed it, with its middle held. A reconstruction may have been missed, and no other thickness was tried.", "The values leave out spin–orbit coupling.", "The remaining notes are on the crystal's structure and ground state.", "A non-collinear magnetic order, of which none was calculated, may be lower.", "r²SCAN can give a metal moments that are too large, or that the real one lacks, and can choose the wrong order.", "r²SCAN's large moments on Mn made several metals' volumes over 5% too large in our tests."], "caution": "The crystal's structure or ground state is in some doubt; see the notes after the results.", "values": {"mean_surface_energy_J_per_m2": 1.0, "work_function_eV": [4.31, 3.45], "mean_tensile_surface_stress_averaged_over_directions_N_per_m": 2.0, "outer_atoms_move_out_from_slab_middle_A": [{"Sn": 0.19, "Mn": 0.04}, {"Mn": -0.04, "N": 0.01}], "moment_within_spheres_of_topmost_atoms_μB": [{"Mn": 3.66}, {"Mn": 3.44}], "their_moment_within_spheres_in_the_crystal_μB": [{"Mn": 3.17}, {"Mn": 3.17}]}, "structure": {"cell": {"a": 4.087}, "sites": [["Mn", "3c", 0, 0.5, 0.5], ["Sn", "1a", 0, 0, 0], ["N", "1b", 0.5, 0.5, 0.5]], "relaxed_in": "r²SCAN", "starting_structure": "a measured one from the Crystallography Open Database", "slab": {"atoms": 30, "thickness_A": 12.3, "surface_cell": {"a": 5.7, "b": 5.86, "gamma": 90.0}}}, "ground_state": {"method": "r²SCAN", "program": "dft", "energy_above_hull_meV_per_atom": 0, "magnetic_order": "antiferromagnetic", "kind_of_order_is_decided_in_this_method": false}, "notes_on_the_results": {"notes": ["The remaining notes are on the crystal's structure and ground state.", "The magnetic order is undecided, since the lowest states are too close to rank with confidence.", "In its magnetic order, a distortion strains the crystal by up to 2.7%, which is averaged out in the structure that is given."]}, "run_times": {"this_property": ["The learned potential PET-OMat, first guess at the structure, which DFT may not use (10 atoms): 13 s on 4 vCPUs (AMD EPYC).", "The learned potential PET-OMat, screening and relaxations of candidate slabs, 3 runs (at most 96 atoms): from 45 s (1 face) to 1.9 min (7 faces) on 16 vCPUs, summing to 3.6 min.", "r²SCAN relaxation in a fixed cell, 5 runs (spin-polarised, cell with vacuum): from 64 s (30 atoms, 49 k-points, 5 steps) to 7.6 min (60 atoms, 28 k-points, 6 steps) on 16 vCPUs (AMD EPYC), summing to 15 min.", "r²SCAN single point, 8 runs (spin-polarised): from 39 s (10 atoms, 1,400 k-points) to 4.7 min (40 atoms, 70 k-points, cell with vacuum) on 16 vCPUs (AMD EPYC), summing to 16 min.", "r²SCAN single point (60 atoms, 60 k-points, spin-polarised, cell with vacuum): 4.4 min on 32 vCPUs (AMD EPYC).", "Together these used 12 vCPU-hours.", "These runs were for 5 cuts of its faces together."]}}